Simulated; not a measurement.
{"material": "amorphous Hf₇₇Al₂₃ oxynitride with 8% N", "family": "amorphous high-κ oxides", "design": {"base": "Hf", "second": "Al", "second_percent": 23, "third": null, "third_percent": 0, "fourth": null, "fourth_percent": 0, "nitrogen": 8}, "nominal_atomic_percent": {"Al": 8.18, "Hf": 27.38, "N": 5.16, "O": 59.29}, "method": "One cell of this glass, which learned potentials quenched from the melt and DFT then relaxed. One cell's values scatter about the glass's. Springs kept the hot anions from pairing. So fast a quench leaves more disorder than a real glass has, and the composition may really crystallise or unmix. VASP then calculated the cells in r²SCAN+rVV10 at one k-point, without spin. A cell counts as relaxed if no force is over 0.15 eV/Å. A learned potential proposes how the ions follow a strain or a field, and directions in which it slides are pinned. That can leave one cell's modulus a fifth too high. The moduli are Voigt's averages, an upper bound. Neighbours are counted within 1.32 times the cation's usual distance to its three nearest anions, and their means are over the cations. The mean bond length averages each kind of bond's median. The formation energy is from the elements' crystals and molecules, whose runs had their own cutoff and k-meshes, with no correction. The electrons' responses are plain r²SCAN's. The spectrum is of independent electrons on a finer mesh, with the empty bands raised by HSE06's shift. Tauc's line is fitted where α is 30,000 to 200,000 per cm, and no gap is given where it ends well below the cells' lowest transitions. The index is at 633 nm, from ε∞ in a finite field, with that spectrum's dispersion.", "check_against_measurements": {"summary": "Against measurements on dense films and bulk glasses of oxides and oxynitrides, this method's mean error, and its root-mean-square error in a change, were: density 1% low and 5% (45 cases); Young's modulus 18% low and 21% (29 cases); index 1% high and 3% (34 cases); dielectric constant κ 3% low and 37% (76 cases); Tauc gap 13% low and 23% (31 cases, and 1 with no value). Over amorphous materials of all sorts, they were 1% high and 2% for 50 bond lengths, and 1% high and 13% for 53 coordination numbers. No formation energy or thermal conductivity was compared.", "properties": {"density": {"bar": "met", "least_change_taken_as_resolved": "12%"}, "Young's modulus": {"bar": "missed, with an error in a change of 21% (23% among films), against a bar of 11% and 64% for predicting no change", "least_change_taken_as_resolved": "26%"}, "refractive index": {"bar": "missed, with an error in a change of 4.1% among films, against a bar of 3.5% and 19% for predicting no change", "least_change_taken_as_resolved": "7%"}, "dielectric constant κ": {"bar": "missed, with an error in a change of 37% (45% among films), against a bar of 15% and 90% for predicting no change", "least_change_taken_as_resolved": "57%"}, "Tauc gap": {"bar": "missed, with an error in a change of 23%, against a bar of 9% and 39% for predicting no change", "least_change_taken_as_resolved": "26%"}, "mean bond length": {"bar": "missed, with an error in a change of 2.7% among films, against a bar of 2% and 22% for predicting no change", "least_change_taken_as_resolved": "4%"}, "mean coordination number": {"bar": "missed, with an error in a change of 13% (15% among films), against a bar of 10% and 69% for predicting no change", "least_change_taken_as_resolved": "17%"}}}, "atoms_in_the_cell": {"Al": 7, "Hf": 28, "N": 5, "O": 59}, "density_g_per_cm3": 8.641, "youngs_modulus_gpa": 151.76, "mean_coordination": 5.914, "mean_bond_length_angstrom": 2.059, "formation_energy_ev_per_atom": -3.471, "bulk_modulus_gpa": 136.427, "shear_modulus_gpa": 57.721, "failures": [], "structure_from_the_learned_potential": {"cubic_cell_side_angstrom": 10.628, "positions_angstrom": {"Al": [[0.675, 8.087, 9.222], [8.861, 6.252, 9.41], [2.49, 2.334, 0.274], [6.856, 3.986, 8.339], [7.372, 9.085, 9.696], [8.797, 0.548, 1.347], [0.577, 3.592, 9.482]], "Hf": [[6.282, 6.742, 7.101], [1.579, 10.139, 1.056], [0.324, 5.977, 7.113], [8.896, 6.119, 4.497], [9.911, 0.406, 9.254], [6.819, 10.542, 3.669], [4.111, 7.644, 10.305], [3.682, 0.369, 5.584], [6.343, 1.681, 0.035], [10.339, 6.842, 1.555], [3.334, 8.091, 7.246], [8.053, 4.214, 1.058], [4.632, 4.877, 1.615], [2.344, 3.029, 5.736], [6.87, 7.446, 1.458], [3.681, 0.514, 8.826], [0.107, 0.498, 4.058], [3.784, 4.816, 8.618], [9.585, 3.085, 6.952], [4.191, 8.677, 2.897], [8.783, 8.841, 6.509], [5.805, 3.506, 5.04], [6.752, 0.66, 7.176], [0.991, 8.201, 4.764], [8.692, 2.664, 3.601], [4.341, 1.641, 2.49], [3.411, 5.876, 4.808], [1.05, 3.928, 2.371]], "N": [[8.771, 0.267, 3.148], [10.089, 7.317, 5.877], [7.984, 0.098, 10.353], [4.622, 6.838, 8.395], [4.506, 10.516, 3.773]], "O": [[0.062, 6.859, 3.519], [4.661, 7.208, 5.807], [1.824, 6.965, 8.485], [2.35, 3.569, 9.342], [10.393, 0.293, 0.677], [10.422, 2.218, 8.632], [10.315, 9.75, 5.437], [4.576, 9.95, 7.111], [0.667, 8.227, 0.365], [6.237, 4.736, 6.647], [3.326, 9.056, 1.149], [9.884, 7.307, 8.466], [7.566, 4.333, 4.223], [0.093, 2.28, 3.119], [2.482, 9.306, 5.773], [5.888, 8.536, 10.519], [7.58, 7.274, 5.577], [6.751, 1.975, 3.989], [6.288, 8.674, 2.951], [4.859, 4.975, 3.703], [3.212, 9.122, 9.114], [8.291, 7.746, 10.54], [10.14, 4.787, 8.69], [9.379, 4.862, 6.074], [1.993, 6.743, 6.049], [5.48, 1.741, 6.163], [3.097, 3.487, 1.685], [3.638, 4.483, 6.43], [0.939, 3.887, 6.796], [0.427, 9.646, 8.565], [8.719, 0.046, 7.637], [1.019, 9.606, 3.035], [1.225, 5.667, 1.461], [3.752, 5.621, 10.541], [7.564, 3.311, 9.965], [8.284, 2.273, 1.548], [2.495, 1.1, 1.88], [4.786, 7.03, 1.717], [7.656, 2.608, 7.446], [4.22, 1.65, 10.596], [1.981, 4.427, 4.205], [5.782, 0.673, 8.935], [5.24, 3.647, 8.946], [7.26, 10.028, 5.597], [8.41, 6.925, 2.593], [6.556, 5.507, 1.004], [1.983, 0.769, 10.002], [9.356, 5.502, 0.303], [7.256, 8.499, 7.995], [2.824, 7.468, 3.692], [6.012, 0.605, 1.732], [1.811, 1.208, 5.004], [5.718, 3.169, 1.552], [3.047, 1.602, 7.25], [4.004, 2.533, 4.332], [9.549, 4.441, 2.666], [9.545, 1.964, 5.353], [7.45, 5.684, 8.571], [0.748, 3.046, 0.526]]}}, "structure_relaxed_by_dft": {"cubic_cell_side_angstrom": 10.602, "positions_angstrom": {"Al": [[0.712, 7.945, 9.204], [8.95, 5.695, 9.297], [2.491, 2.321, 0.308], [6.777, 3.981, 8.345], [7.468, 9.086, 9.794], [8.811, 0.637, 1.31], [0.611, 3.408, 9.444]], "Hf": [[6.318, 6.738, 7.07], [1.608, 10.098, 1.06], [0.358, 5.897, 7.1], [8.858, 6.056, 4.487], [9.939, 0.315, 9.197], [6.838, 10.524, 3.654], [4.11, 7.677, 10.275], [3.714, 0.403, 5.562], [6.379, 1.771, 0.025], [10.117, 6.949, 1.449], [3.358, 8.087, 7.2], [7.816, 4.362, 1.387], [4.557, 4.934, 1.571], [2.342, 3.037, 5.688], [6.776, 7.457, 1.498], [3.69, 0.543, 8.807], [0.177, 0.488, 4.026], [3.693, 4.882, 8.583], [9.554, 2.975, 6.949], [4.118, 8.674, 2.957], [8.824, 8.866, 6.508], [5.788, 3.491, 4.986], [6.739, 0.648, 7.181], [0.991, 8.144, 4.74], [8.733, 2.629, 3.62], [4.353, 1.653, 2.437], [3.426, 5.866, 4.8], [1.009, 3.969, 2.35]], "N": [[8.794, 0.258, 3.101], [10.089, 7.248, 5.925], [7.997, 0.23, 10.262], [4.65, 6.867, 8.353], [4.518, 10.55, 3.73]], "O": [[10.336, 7.182, 3.415], [4.675, 7.223, 5.75], [1.88, 6.842, 8.439], [2.361, 3.523, 9.325], [10.387, 0.26, 0.644], [10.531, 2.06, 8.518], [10.333, 9.698, 5.386], [4.587, 9.946, 7.127], [0.756, 8.232, 0.338], [6.229, 4.741, 6.565], [3.417, 9.139, 1.147], [9.942, 6.964, 8.676], [7.47, 4.302, 4.008], [0.143, 2.252, 3.076], [2.555, 9.275, 5.664], [5.924, 8.506, 10.459], [7.59, 7.288, 5.55], [6.804, 1.943, 4.056], [6.221, 8.647, 3.011], [4.832, 4.989, 3.656], [3.139, 9.094, 9.07], [8.415, 8.066, 0.379], [10.057, 4.484, 8.636], [9.331, 4.759, 6.015], [1.998, 6.734, 6.035], [5.484, 1.745, 6.157], [3.072, 3.529, 1.659], [3.614, 4.495, 6.411], [0.936, 3.863, 6.765], [0.194, 9.369, 8.362], [8.734, 0.173, 7.541], [1.148, 9.601, 3.022], [1.024, 5.728, 1.46], [3.633, 5.694, 10.491], [7.454, 3.453, 10.044], [8.316, 2.377, 1.562], [2.487, 1.131, 1.862], [4.686, 7.062, 1.741], [7.627, 2.629, 7.487], [4.222, 1.677, 0.029], [1.96, 4.443, 4.179], [5.75, 0.765, 8.922], [5.144, 3.704, 8.899], [7.257, 9.994, 5.591], [8.131, 6.442, 2.525], [6.361, 5.6, 0.754], [1.97, 0.744, 9.948], [9.18, 5.435, 0.374], [7.412, 8.486, 8.074], [2.728, 7.378, 3.64], [6.077, 0.675, 1.736], [1.846, 1.201, 4.991], [5.741, 3.264, 1.62], [3.058, 1.618, 7.231], [4.005, 2.538, 4.317], [9.61, 4.447, 2.888], [9.586, 1.888, 5.333], [7.441, 5.65, 8.491], [0.744, 3.002, 0.532]]}}, "run_times": ["melt and quench on the learned potential PET-MAD-S 1.6 (with VASP's single points, to correct its pressure), 6 runs (96 to 101 atoms): 4,363 to 7,320 s each on 4 vCPUs (AMD EPYC, Intel Xeon).", "r²SCAN+rVV10 relaxation in VASP, 6 runs (96 to 101 atoms): 264 to 994 s each on 16 vCPUs (AMD EPYC).", "r²SCAN response to a field in VASP, 4 runs (96 to 101 atoms): 843 to 2,108 s each on 16 vCPUs (AMD EPYC, Intel Xeon).", "r²SCAN+rVV10 force constants in VASP, 4 runs (96 to 101 atoms): 469 to 887 s each on 16 vCPUs (AMD EPYC, Intel Xeon).", "r²SCAN+rVV10 elastic constants in VASP, 6 runs (96 to 101 atoms): 659 to 1,488 s each on 16 vCPUs (AMD EPYC).", "HSE06 levels in VASP, 4 runs (96 to 101 atoms): 176 to 298 s each on 16 vCPUs (AMD EPYC, Intel Xeon).", "r²SCAN optical spectrum in VASP, 4 runs (96 to 101 atoms): 366 to 760 s each on 16 vCPUs (AMD EPYC, Intel Xeon)."]}